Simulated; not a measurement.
{"formula": "Ca2MgAl", "space_group": "Fm-3m", "property": "relaxed structure and formation energy", "method": {"name": "r²SCAN", "program": "dft", "known_error": "On alloys and other crystals with few anions or none in our tests, it missed measured formation enthalpies by 0.05 eV per atom and volumes by 1.5% on average. Its competing phases and elements may have used any of our builds. Put on one zero, their energies agreed within 0.13 meV per atom in nine of ten, but about one magnetic run in fifty ended in another state."}, "notes": ["A learned potential took the relaxation's first steps, and DFT finished it. No distortion of lower symmetry was looked for, except any that an order of spins or orbitals brings, so the crystal may be unstable against one.", "The hull is built from a list of measured and predicted phases of these elements, in the same method. Most of those were relaxed by a learned potential and then loosely by DFT, which in a few left the potential's cell as it was.", "The states at the Fermi level are averaged over about 0.1 eV.", "The formation energy is relative to fcc Ca, hcp Mg and fcc Al.", "Our list of phases has no other structure of this formula, so none was compared."], "values": {"formation_energy_eV_per_atom": -0.166, "energy_above_hull_meV_per_atom": 35, "cohesive_energy_eV_per_atom": 2.53, "band_gap_eV": 0.0, "states_at_fermi_level_per_eV_per_atom": 0.48, "unenhanced_sommerfeld_coefficient_mJ_per_K2_per_mol_of_atoms": 1.12, "density_g_per_cm3": 1.96, "volume_Å3_per_atom": 27.78, "magnetic_order": "none", "dimensions_of_bonding": 3, "is_polar": false, "nearest_neighbours_Å": {"Ca–Al": 3.3, "Ca–Mg": 3.3}, "neighbours": {"Ca": "4 Mg at 3.30 Å, 4 Al at 3.30 Å and 6 Ca at 3.82 Å", "Mg": "8 Ca at 3.30 Å [cube]", "Al": "8 Ca at 3.30 Å [cube]"}, "shortest_distances_of_other_pairs_Å": {"Mg–Al": 3.82}, "lowest_mixture_of_other_formulas": [{"formula": "CaMg2", "space_group": "P6_3/mmc", "share_of_atoms": 0.375, "formation_energy_eV_per_atom": -0.131, "structure_is_from": "the Materials Project"}, {"formula": "Ca8Al3", "space_group": "P-1", "share_of_atoms": 0.344, "formation_energy_eV_per_atom": -0.185, "structure_is_from": "the Materials Project"}, {"formula": "Ca4Al5", "space_group": "P6_3/mmc", "share_of_atoms": 0.281, "formation_energy_eV_per_atom": -0.315, "structure_is_by_analogy": true}], "energy_above_that_mixture_meV_per_atom": 35}, "structure": {"cell": {"a": 7.632}, "sites": [["Ca", "8c", 0.25, 0.25, 0.25], ["Mg", "4a", 0, 0, 0], ["Al", "4b", 0.5, 0.5, 0.5]], "relaxed_in": "r²SCAN", "before_relaxation": {"source": "a calculated one from the Alexandria database", "space_group": "Fm-3m", "cell": {"a": 7.626}, "sites": [["Ca", "8c", 0.25, 0.25, 0.25], ["Mg", "4a", 0, 0, 0], ["Al", "4b", 0.5, 0.5, 0.5]]}}, "notes_on_the_results": {"notes": ["The relaxed crystal is itself among the listed phases, one built by analogy with a form of Ca₂MgIn.", "No lower state came from starting with parallel or opposed spins."]}, "run_times": {"relaxation_and_ground_state": ["The learned potential PET-MAD, first guess at the structure, which DFT may not use (4 atoms): 10 s on 4 vCPUs (Intel Xeon).", "r²SCAN single point, 8 runs: from 3 s (4 atoms, 432 k-points, light settings) to 12 s (8 atoms, 256 k-points, spin-polarised, light settings) on 4 vCPUs (AMD EPYC), summing to 53 s.", "r²SCAN relaxation, 2 runs (4 atoms, 4 steps): 8 s (7×7×7 k-mesh) and 12 s (2,000 k-points) on 4 vCPUs (AMD EPYC).", "r²SCAN single point with band energies (4 atoms, 432 k-points, bands at 72 k-points): 8 s on 4 vCPUs (AMD EPYC).", "Together these used 6.1 vCPU-minutes."]}}